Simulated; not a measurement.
{"formula": "InAs", "space_group": "F-43m", "property": "point defect", "of": {"defect": "interstitial Ti"}, "method": {"name": "r²SCAN+rVV10 supercell at one k-point, searched from several starting structures in PBEsol, corrected for its size, and set against HSE06's band edges", "program": "VASP 6.6.1, with our DFT code for the band edges and the permittivity, and pydefect 0.10.1 for the correction", "known_error": "Twenty-nine levels of Ti to Cu, nearly all in tetrahedral semiconductors, were 0.2 eV from measured ones on average, but both in gaps of over 3.5 eV were 0.8 too high; formation energies were 0.5 eV off for Schottky and Frenkel pairs, nearly all in halides, and a like calculation of neutral oxygen vacancies was 0.8 eV off."}, "notes": ["Charges from +4 to −4 were calculated, in a supercell of 54 atoms whose images lie 12.9 Å apart. There, at one mean-value k-point, away from Γ, VASP relaxed 29 defect structures with PBEsol, and then, with r²SCAN+rVV10, the best at each charge that the defect held. A relaxation stops, often at its first step in the second functional, once it is predicted to gain under 4 meV more in the first or 8 meV in the second, and that gain is counted. One that runs out of steps may have up to 50 meV left. The size correction (after Kumagai and Oba) uses a static permittivity of 14.9, from our DFT code's perturbation theory with r²SCAN. That functional gives this crystal a direct gap of only 0.15 eV, so the permittivity is a rough one, from a coarse k-mesh that avoids the points of high symmetry.", "Each charge's spin was chosen at a k-point that splits degenerate levels, and in PBEsol unless another came close there, so a higher one may be the true one. Only its likeliest places were calculated, so a lower one may have been missed. Only the nearest neighbours are listed, so longer bonds may be left out."], "caution": "Some of these results are doubtful; see the notes after them.", "values": {"stable_charges": null, "transition_levels": null, "formation_energy_with_fermi_level_at_valence_band_top_eV": null, "formation_energy_with_fermi_level_in_mid_gap_eV": null}, "structure": {"cell": {"a": 6.082}, "sites": [["In", "4a", 0, 0, 0], ["As", "4c", 0.25, 0.25, 0.25]], "relaxed_in": "r²SCAN+rVV10", "starting_structure": "a measured one from the Crystallography Open Database"}, "ground_state": {"method": "r²SCAN+rVV10", "program": "our DFT code", "energy_above_hull_meV_per_atom": 0, "magnetic_order": "none"}, "notes_on_the_results": {"notes": ["The band edges are HSE06's, by our DFT code, 0.4 eV apart. Aligned by the mean electrostatic potential, HSE06's valence-band top lies 0.14 eV below r²SCAN+rVV10's, and its conduction-band bottom 0.16 eV above r²SCAN+rVV10's, whose gap is 0.13 eV with the supercell's settings. Unless it is said below, a deep level stays put while those edges move, so its depth changes by that edge's shift.", "The defect's levels aren't settled, since at a charge of −4 the whole cell rearranged. Started from the same rearrangement, the perfect supercell gains nothing that matters in PBEsol, so the rearrangement is the defect's own, and reaches too far for this cell.", "The study goes on without counting those runs of the defect, so none of the numbers below is settled. That leaves no calculated state at a charge of −4, though one there may be stable. It may lie far lower, so any formation energy below may be far too high, and any charge beyond those that were calculated is a guess. As the Fermi level rises through the gap, the defect's charge goes from +3 to +2, then +1, then 0. (+3/+2) lies 0.34 eV above the valence-band top and 0.08 eV below the conduction-band bottom. (+2/+1) isn't settled: at a charge of +1, a further electron may well be held like the one before it, but this method can't show by how much. (+1/0) isn't settled: at a charge of +1, a further electron may well be held like the one before it, but this method can't show by how much. It isn't known whether the defect can turn negative.", "At a charge of +3, with one unpaired electron and 78% of the atoms' spin on one Ti, it has 4 As at 2.56 Å. At a charge of +2, with two unpaired electrons and 82% of the atoms' spin on one Ti, it has 4 As at 2.56 to 2.66 Å.", "Formation energy, not settled: 1.76 eV with the Fermi level in mid-gap (1.12 eV at the valence-band top and 2.30 eV or less at the conduction-band bottom), under the conditions of growth that favour the defect most, with a chemical potential, counted from the element at 0 K, of −1.44 eV for Ti, in equilibrium with elemental In and solid TiAs from the Materials Project.", "At a charge of −2 and −4 at least one starting structure didn't settle, or rearranged the whole cell, and is left out. Where Ti has a partly filled d or f shell, its levels are less sure, since r²SCAN misplaces such a shell.", "These further numbers aren't settled. A state at a charge of −4 isn't counted, since the whole cell rearranged. If it is counted, then by r²SCAN+rVV10's own states, at +4, +3, +2, +1, 0, −1, −2, −3 and −4, (+2/+1) lies 0.65 eV inside the conduction band, (+1/0) lies 1.09 eV inside the conduction band and the uncounted state at a charge of −4 misses being stable by 7.43 eV.", "No functional gave this defect settled charges or levels, so there are none to compare.", "Across a series of dopants between the atoms in this crystal, r²SCAN+rVV10 and HSE06 only partly agree on the trend of the levels that both give as values. Among 6 dopants, 15 pairs of those levels have the same charges and lie at least 5% of the gap apart in some functional, and both put 11 of these pairs in the same order. That leaves out any level that one of them doesn't settle, on which they may agree less. On whether a dopant can turn positive, negative, both or neither anywhere in the gap, they agree for 11 of the 11 whose stable charges both give. DD-RSH-CAM has too few of those levels to be compared.", "The remaining notes are on the crystal's structure and ground state.", "In r²SCAN+rVV10, a gap as narrow as this crystal's is often half the real one, or less."]}, "run_times": {"this_property": ["Our DFT code, r²SCAN single point, 2 runs (2 atoms): 2 s (6×6×6 k-mesh) and 6 s (9×9×9 k-mesh) on 4 vCPUs (AMD EPYC 9R45).", "Our DFT code, r²SCAN single point with band energies, 4 runs (2 atoms, 7×7×7 k-mesh): from 3 s (bands at 2 k-points) to 5 s (bands at 4 k-points) on 4 vCPUs, summing to 16 s.", "Our DFT code, HSE06 single point with band energies, 2 runs (2 atoms, 7×7×7 k-mesh): 5 s (bands at 1 k-point) and 17 s (bands at 2 k-points) on 16 vCPUs (AMD EPYC).", "Our DFT code, r²SCAN DFPT permittivity and Born charges with their ground state (2 atoms, 5×5×5 k-mesh): 16 s on 4 vCPUs (Intel Xeon Platinum 8488C).", "Our DFT code, r²SCAN DFPT Γ-point phonons with their ground state (2 atoms, 5×5×5 k-mesh): 31 s on 4 vCPUs (Intel Xeon Platinum 8259CL).", "pydefect, finite-size charge corrections, 35 runs: 2 to 4 s each on 4 vCPUs, summing to 83 s.", "Its runs, timed or not, include those on the perfect crystal, and any on an element, but not those behind its hull of competing phases."]}}